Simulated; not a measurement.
{"formula": "HfTiPdAu", "space_group": "P4mm", "property": "electric field gradients and quadrupole couplings", "method": {"name": "r²SCAN", "program": "our DFT code", "known_error": "These runs use's own PAW data, which differ from the ground state's."}, "notes": ["The gradients are for atoms at rest. Vzz is the tensor's principal value of largest size. A coupling is the size of eQVzz/h, for the isotope's tabulated quadrupole moment Q (Stone, IAEA, INDC(NDS)-0833, 2021).", "Spin–orbit coupling is left out, which can move the gradients at and beside Hf and Au. In our tests it moved some heavy elements' by next to nothing, and Bi's in Bi₂Se₃ by over half."], "caution": "Some of these results are doubtful; see the notes after them.", "values": {"sites": {"Hf": {"Vzz_1e21_V_per_m2": 8.7, "asymmetry": 0.0, "isotope": "177Hf", "quadrupole_coupling_size_MHz": 709, "highest_NQR_line_MHz": 152}, "Ti": {"Vzz_1e21_V_per_m2": 1.76, "asymmetry": 0.0, "isotope": "49Ti", "quadrupole_coupling_size_MHz": 10.5, "highest_NQR_line_MHz": 2.25}, "Pd": {"Vzz_1e21_V_per_m2": -8.4, "asymmetry": 0.0, "isotope": "105Pd", "quadrupole_coupling_size_MHz": 134, "highest_NQR_line_MHz": 40.2}, "Au": {"Vzz_1e21_V_per_m2": -21.0, "asymmetry": 0.0, "Vzz_axis": "along c (towards a neighbouring Hf)", "isotope": "197Au", "quadrupole_coupling_size_MHz": 278, "highest_NQR_line_MHz": 139}}}, "structure": {"cell": {"a": 3.36, "c": 6.188}, "sites": [["Hf", "1a", 0, 0, 0], ["Ti", "1b", 0.5, 0.5, 0.2937], ["Pd", "1b", 0.5, 0.5, 0.7729], ["Au", "1a", 0, 0, 0.5089]], "relaxed_in": "r²SCAN", "starting_structure": "a calculated one from the Alexandria database"}, "ground_state": {"method": "r²SCAN", "program": "our DFT code", "energy_above_hull_meV_per_atom": 72, "magnetic_order": "none"}, "notes_on_the_results": {"notes": ["By Löwdin's projections in our DFT code, Au's d orbitals hold 9.58 electrons, and dxy + dx²−y² − (dxz + dyz)/2 − dz² is +0.03, with z along the axis of Vzz. These counts move charge from anions to cations, so they compare only between sites with like neighbours, and to about 0.03 electron. A positive imbalance makes Vzz more positive, but uneven p orbitals, which aren't counted, often outweigh it.", "The gradient at Pd is what is left of large parts that cancel. In our repeats of gradients over 0.3 × 10²¹ V/m² that passed our other checks, our DFT code's and VASP's sizes differed by over a quarter at 3 of 36 sites of Pd.", "The gradient at Au is less sure than the known error says. Those of linear gold(I) were 11 to 38% too small, and those of square-planar gold(III) up to 1.9 mm/s off, most of all where the measured one is near zero.", "At Hf, Ti and Pd, a coarser mesh of k-points may change the gradient by up to a quarter, or by 0.04 × 10²¹ V/m² where it is small."]}, "run_times": {"this_property": ["Our DFT code, r²SCAN single point with electric field gradients (4 atoms, 14,400 k-points): 5.3 min on 4 vCPUs (Intel Xeon).", "Our DFT code, r²SCAN single point with electric field gradients on a coarser k-mesh as a check (4 atoms, 5,776 k-points): 96 s on 4 vCPUs (Intel Xeon).", "Our DFT code, r²SCAN single point (4 atoms, 3,072 k-points): 40 s on 4 vCPUs (AMD EPYC).", "Together these used 30 vCPU-minutes."]}}